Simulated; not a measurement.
{"formula": "Sr4Ga2O7", "space_group": "P2_1/c", "property": "vacancy", "of": {"defect": "O vacancy", "site": ["O", "4e", 0.4962, 0.681, 0.6708], "charge": 0}, "method": {"name": "r²SCAN supercell, relaxed in a fixed cell", "program": "dft", "known_error": "In 25 pure metals the vacancy's energy was 0.3 eV from the measured one on average and up to 1.1 eV off, and O's in twelve oxides 0.8 eV and up to 1.9; no alloy or metallic compound was checked, and of magnetic compounds only two oxides, whose O vacancies were 0.3 and 0.9 eV too high."}, "notes": ["It is in a supercell of 156 atoms that repeats every 12.4 Å.", "In the compound the chemical potential of O is at most its element's, and wherever it is lower, the vacancy costs less by as much.", "Only the neutral defect was calculated, though in a crystal with a gap a charged one may cost less.", "An element's sites are numbered in the order in which the structure lists them.", "The remaining notes are on the crystal's structure and ground state.", "The gap in r²SCAN is typically 20 to 30% too narrow, by our tests."], "values": {"formation_energy_with_its_atom_put_in_its_element_eV": 4.42, "the_same_with_no_atom_moved_eV": 5.07, "element_as": "O₂ molecules", "change_of_net_moment_muB": 0.0}, "structure": {"cell": {"a": 16.947, "b": 10.21, "c": 7.01, "beta": 97.86}, "sites": [["Sr", "4e", 0.0888, 0.2074, 0.994], ["Sr", "4e", 0.0922, 0.5671, 0.1493], ["Sr", "4e", 0.242, 0.7139, 0.4609], ["Sr", "4e", 0.2523, 0.0475, 0.2935], ["Sr", "4e", 0.407, 0.2333, 0.0445], ["Sr", "4e", 0.4161, 0.6057, 0.148], ["Ga", "4e", 0.0685, 0.57, 0.7072], ["Ga", "4e", 0.268, 0.0629, 0.7991], ["Ga", "4e", 0.4115, 0.5759, 0.6855], ["O", "2a", 0, 0, 0], ["O", "4e", 0.0098, 0.1391, 0.6588], ["O", "4e", 0.1104, 0.0817, 0.3291], ["O", "4e", 0.1415, 0.6987, 0.6935], ["O", "4e", 0.1851, 0.0335, 0.937], ["O", "4e", 0.2523, 0.5616, 0.1076], ["O", "4e", 0.2925, 0.2269, 0.731], ["O", "4e", 0.336, 0.6797, 0.7769], ["O", "4e", 0.3622, 0.5057, 0.4502], ["O", "4e", 0.4254, 0.062, 0.3567], ["O", "4e", 0.4962, 0.681, 0.6708]], "relaxed_in": "r²SCAN", "starting_structure": "a guess, made by putting other elements into another crystal's structure, and relaxing or resizing it with learned potentials"}, "ground_state": {"method": "r²SCAN", "program": "dft", "energy_above_hull_meV_per_atom": 0, "magnetic_order": "none"}, "notes_on_the_results": {"notes": ["Of the sites that DFT relaxed, the cheapest is O11.", "Relaxing moves the nearest atom, Ga, by 0.28 Å inwards.", "The crystal's gap in r²SCAN is 3.82 eV, and the vacancy leaves 2.0 electrons in it, about 1.5 eV above the valence band.", "A learned potential (PET-OMat) gave DFT its first guesses, and found no other low minimum by pushing the atoms around this vacancy. From the undistorted crystal, DFT reached the same energy. Also relaxed: O7, at the same energy (its largest move is Ga's 0.27 Å and its highest filled level lies about 1.4 eV above the valence band); O4, 0.13 eV higher (its largest move is Sr's 0.56 Å, its shortest new contact is O–Sr at 2.54 Å and its highest filled level lies about 1.5 eV above the valence band); O1, 0.20 eV higher (its largest move is Ga's 0.36 Å, its shortest new contact is Ga–Ga at 3.03 Å and its highest filled level lies about 1.1 eV above the valence band); O6, 0.34 eV higher; O5, 0.38 eV higher; O10, 0.42 eV higher; O9, 0.43 eV higher; O8, 0.47 eV higher; O3, 0.56 eV higher; O2, 0.68 eV higher."]}, "run_times": {"this_property": ["Choice of a supercell: 2 s on 16 vCPUs (AMD EPYC).", "The learned potential PET-OMat, relaxations of a supercell with a vacancy (155 atoms, 11 defect positions): 7.0 min on 16 vCPUs (AMD EPYC).", "r²SCAN relaxation in a fixed cell, 27 runs (3 k-points): from 45 s (155 atoms, 7 steps) to 3.8 min (155 atoms, 21 steps) on 16 vCPUs (AMD EPYC), summing to 42 min.", "r²SCAN single point, 69 runs: from 8 s (78 atoms, 6 k-points) to 1.7 min (155 atoms, 8 k-points) on 16 vCPUs (AMD EPYC), summing to 77 min.", "Together these used 34 vCPU-hours.", "Its runs, timed or not, include those on the perfect crystal, but not any shared ones behind its element's energy."]}}